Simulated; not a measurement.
{"formula": "CeRuS3", "space_group": "Pnma", "property": "relaxed structure and formation energy", "method": {"name": "r²SCAN", "program": "dft", "known_error": "On compounds other than oxides and halides in our tests, it missed measured formation enthalpies by 0.06 eV per atom and volumes by 1.6% on average. Its competing phases and elements may have used any of our builds. Put on one zero, their energies agreed within 0.13 meV per atom in nine of ten, but about one magnetic run in fifty ended in another state."}, "notes": ["A learned potential took the relaxation's first steps, and DFT finished it. No distortion of lower symmetry was looked for, except any that an order of spins or orbitals brings, so the crystal may be unstable against one.", "The hull is built from a list of measured and predicted phases of these elements, in the same method. Most of those were relaxed by a learned potential and then loosely by DFT, which in a few left the potential's cell as it was.", "In our tests the cohesive energies of 22 transition metals missed by 0.4 eV per atom on average, and a compound carries its elements' errors in proportion.", "A label such as S1 counts that element's sites, in the structure's order.", "The formation energy is relative to fcc Ce, hcp Ru and orthorhombic S₈.", "Our list of phases has no other structure of this formula, so none was compared.", "r²SCAN leaves the 4f electron of trivalent Ce at the Fermi level, which can make an insulator a metal. A partly filled 4f shell has several states in r²SCAN, and a calculation can end in one that is up to 0.1 eV per atom above the lowest."], "caution": "Some of these results are doubtful; see the notes after them.", "values": {"formation_energy_eV_per_atom": -1.44, "energy_above_hull_meV_per_atom": 88, "cohesive_energy_eV_per_atom": 5.27, "band_gap_eV": 0.37, "gap_is_direct": false, "least_direct_gap_eV": 0.39, "density_g_per_cm3": 6.04, "volume_Å3_per_atom": 18.56, "magnetic_order": "none", "dimensions_of_bonding": 3, "is_polar": false, "nearest_neighbours_Å": {"Ru–S": 2.39, "Ce–S": 2.7}, "neighbours": {"Ce": "8 S at 2.70 to 3.06 Å [1 more S at 3.62 Å]", "Ru": "6 S (2 at 2.39, 2 at 2.43 and 2 at 2.47 Å) [RuS₆ octahedron, angles 84 to 96°]", "S1": "2 Ru at 2.39 Å (137° apart) and 2 Ce at 2.70 and 2.75 Å", "S2": "2 Ru at 2.43 and 2.47 Å (139° apart) and 3 Ce (2 at 2.78 and 1 at 3.06 Å)"}, "shortest_distances_of_other_pairs_Å": {"Ce–Ru": 3.5}, "lowest_mixture_of_other_formulas": [{"formula": "Ce2S3", "space_group": "Pnma", "share_of_atoms": 0.5, "formation_energy_eV_per_atom": -2.422, "structure_is_from": "the Materials Project"}, {"formula": "RuS2", "space_group": "Pa-3", "share_of_atoms": 0.45, "formation_energy_eV_per_atom": -0.703, "structure_is_from": "the Materials Project"}, {"formula": "Ru", "share_of_atoms": 0.05}], "energy_above_that_mixture_meV_per_atom": 88}, "structure": {"cell": {"a": 6.936, "b": 8.907, "c": 6.008}, "sites": [["Ce", "4c", 0.1152, 0.25, 0.4371], ["Ru", "4a", 0, 0, 0], ["S", "4c", 0.463, 0.25, 0.6397], ["S", "8d", 0.1856, 0.5544, 0.6591]], "relaxed_in": "r²SCAN", "before_relaxation": {"source": "a guess, made by putting other elements into another crystal's structure, and relaxing or resizing it with learned potentials", "space_group": "Pnma", "cell": {"a": 6.952, "b": 8.871, "c": 6.002}, "sites": [["Ce", "4c", 0.1127, 0.25, 0.4401], ["Ru", "4a", 0, 0, 0], ["S", "4c", 0.4626, 0.25, 0.6358], ["S", "8d", 0.1852, 0.5539, 0.6595]]}}, "notes_on_the_results": {"notes": ["With a gap as narrow as this crystal's, r²SCAN can put the wrong valley lowest, as it does in Ge.", "Through its 8 S, Ce shares faces with 2 Ru, edges with 4 Ce and 4 Ru, and corners with 6 Ce and 2 Ru. Through its 6 S, Ru shares faces with 2 Ce, edges with 4 Ce, and corners with 2 Ce and 6 Ru (Ru–S–Ru 137 to 139°).", "The relaxed crystal is itself among the listed phases, one built by analogy with a form of URuS₃.", "No moments survive from a start with parallel spins.", "The band gap is indirect, from the zone-boundary point k = (0.5, 0, 0.5) to a point near k = (0.04, 0.43, 0.15). The least direct gap lies at the zone-boundary point k = (0.5, 0, 0.5). Here k is in the reciprocal axes of the conventional cell.", "In r²SCAN, a gap as narrow as this crystal's is often half the real one, or less.", "Its Ce comes out tetravalent, with no moment, which is doubtful in a compound without N, O, F or Cl: in our tests Ce was trivalent in all 30 such compounds that had a gap and a measured structure, though most of their formulas ask for that. So the real crystal, if it exists, may have moments on Ce, and then a narrower gap or none, whatever the method's usual error."]}, "run_times": {"relaxation_and_ground_state": ["The learned potential PET-MAD, first guess at the structure, which DFT may not use (20 atoms): 10 s on 4 vCPUs (Intel Xeon).", "r²SCAN single point, 3 runs (20 atoms): from 30 s (24 k-points, spin-polarised) to 45 s (128 k-points) on 4 vCPUs (Intel Xeon), summing to 1.9 min.", "r²SCAN relaxation (20 atoms, 72 k-points, 5 steps): 14 s on 16 vCPUs (Intel Xeon).", "r²SCAN single point with band energies, 2 runs (20 atoms, 72 k-points): 18 s (bands at 91 k-points) and 20 s (bands at 35 k-points) on 16 vCPUs (Intel Xeon).", "Together these used 22 vCPU-minutes."]}}